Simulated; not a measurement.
{"formula": "SrF2", "space_group": "Fm-3m", "property": "Seebeck coefficient against doping and temperature", "of": {"carriers": "electrons"}, "method": {"name": "Boltzmann equation at a constant relaxation time, on r²SCAN's bands with spin–orbit coupling", "program": "The DFT code and BoltzTraP2 26.3.1"}, "notes": ["BoltzTraP2 interpolated the bands from 142 k-points that symmetry leaves distinct, and misses further points near the edges by about 1 meV.", "Each mass is that of one parabolic band with as many electrons and the same conductivity or Seebeck coefficient.", "While one sign of carrier conducts, the coefficient depends on how the relaxation time changes with energy, and not on its length. The second set of values has scattering in proportion to the density of states, which in doped crystals missed measurements by more, nearly always falling short, and sometimes had the wrong sign.", "The highest power factor is sought among the dopings of 10¹⁷ to 10²¹ per cm³ that give the coefficient the carriers' own sign, and leave the Fermi level within 0.5 eV of the gap.", "Doping only moves the Fermi level in the static crystal's bands, which is crude at 10²¹ per cm³. Phonon drag and polarons are left out, and whether the crystal can be so doped or so heated isn't calculated.", "The remaining notes are on the crystal's structure and ground state.", "The gap of a halide in r²SCAN is typically 25 to 35% too narrow, by our tests."], "caution": "Some of these results are doubtful; see the notes after them.", "values": {"net_doping_per_cm3": [1e+18, 1e+19, 1e+20, 1e+21], "seebeck_coefficient_microvolt_per_K": {"300 K": [-412, -220, -72, null], "600 K": [-501, -306, -129, null], "900 K": [-554, -357, -172, null]}, "seebeck_coefficient_with_scattering_by_density_of_states_microvolt_per_K": {"300 K": [-363, -178, -48, null], "600 K": [-454, -260, -94, null], "900 K": [-506, -310, -130, null]}, "conductivity_over_relaxation_time_1e18_per_ohm_m_s": {"300 K": [0.053, 0.52, 5.1, null], "600 K": [0.052, 0.52, 5.0, null], "900 K": [0.051, 0.51, 5.0, null]}, "fermi_level_above_the_conduction_band_bottom_eV": {"300 K": [-0.06, 0.01, 0.14, null], "600 K": [-0.17, -0.05, 0.13, null], "900 K": [-0.31, -0.12, 0.1, null]}, "conductivity_mass_in_electron_masses": {"300 K": [0.54, 0.54, 0.55, null], "600 K": [0.55, 0.55, 0.56, null], "900 K": [0.56, 0.56, 0.57, null]}, "seebeck_mass_in_electron_masses": {"300 K": [0.53, 0.53, 0.53, null], "600 K": [0.53, 0.53, 0.54, null], "900 K": [0.53, 0.54, 0.54, null]}, "highest_power_factor_over_relaxation_time_1e10_W_per_m_K2_s": {"300 K": 3.0, "600 K": 8.4, "900 K": 15}, "doping_at_that_power_factor_per_cm3": {"300 K": 3e+19, "600 K": 1e+20, "900 K": 2e+20}, "seebeck_coefficient_at_that_power_factor_microvolt_per_K": {"300 K": -131, "600 K": -132, "900 K": -135}, "gap_of_these_bands_eV": 7.6}, "structure": {"cell": {"a": 5.791}, "sites": [["Sr", "4a", 0, 0, 0], ["F", "8c", 0.25, 0.25, 0.25]], "relaxed_in": "r²SCAN", "starting_structure": "a measured one from the Crystallography Open Database"}, "ground_state": {"method": "r²SCAN", "program": "dft", "energy_above_hull_meV_per_atom": 0, "magnetic_order": "none"}, "notes_on_the_results": {"notes": ["The bands have a gap of 7.60 eV, against a gap of 7.60 eV without spin–orbit coupling.", "Within 0.3 eV of their bottom, the conduction bands have minima at Γ (one valley).", "A null Seebeck coefficient at one doping is where the Fermi level would lie over 0.5 eV beyond the gap, which wasn't calculated."], "on_the_method": {"known_error": "In our only tests with gaps over 1 eV in r²SCAN, on three oxides and TiCoSb, whose gaps reach 2.2 eV, it fell short of all 14 measured coefficients, typically by a third."}}, "run_times": {"this_property": ["r²SCAN+SOC single point with band energies, 3 runs (3 atoms, 6×6×6 k-mesh): from 4 s (bands at 10 k-points) to 8 s (bands at 133 k-points) on 4 vCPUs (AMD EPYC), summing to 17 s.", "BoltzTraP2, band interpolation and Boltzmann transport (3 atoms, 6 bands, 142 irreducible k-points): 9 s on 4 vCPUs (AMD EPYC).", "BoltzTraP2, band interpolation and search for valleys (3 atoms, 6 bands, 142 irreducible k-points): 5 s on 4 vCPUs (AMD EPYC).", "Together these used 2.1 vCPU-minutes."]}}